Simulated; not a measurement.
{"material": "amorphous SiO₂/largely crystalline HfO₂ with an oxide layer of 75% C and 25% Lu", "family": "dipole layers between amorphous silica and largely crystalline hafnia", "design": {"dopant": "Lu", "codopant": "C", "share": 75}, "added_cations_1e14_per_cm2": {"C": 5.44, "Lu": 1.81}, "method": "Learned potentials made this structure. NEP89 quenched the two films, and PET-MAD relaxed them, and then, with every mass set to 25 u, melted the middle of the stack at 5000 K, held it at 3200 K for 4.5 ps, cooled it to 1400 K in 9 ps and then to 100 K, and relaxed it. r²SCAN at 500 eV (PAW, Γ point, dipole correction) then relaxed it for up to 12 steps, towards 0.12 eV/Å. Atoms tagged 0 stayed where the potentials put them, and those tagged 2 moved as one body. The undoped stacks' and crystalline oxides' values were calculated beforehand in the DFT code, with the same PAW files. A threshold shift is the vacuum step of a blank, which is the same stack with a layer of HfO₂, less this stack's. In trials with C alone, no chain of bonds joined the silica to the hafnia in 12 of 16 cells. The shift of such a cell is that of two separate faces with the oxide between them, and not of a bonded gate stack. About half of the carbon was free CO₂.", "check_against_measurements": "This method missed its check: for six elements, differences between mean shifts were 0.32 V off, where 0.25 was allowed and predicting no change gives 0.44. That supports a large change's direction, and not its size. The other quantities are unchecked. No measured shift was compared for C. No measured shift was compared for Lu.", "limits": "There is no silicon channel, gate metal or fixed charge, and the layer was put at the interface by hand. The potentials have no explicit long-range electrostatics. PET-MAD's energies favour large dipoles more than r²SCAN's do, so it probably exaggerates differences between layers. The slab's free faces can set its gap. The melt's height is fixed by an assumed volume for each oxide, which the added thickness mostly repeats.", "note": "This is one small glass. Its step scatters from glass to glass by 0.6 to 1.2 V, depending on the layer, so only the mean of many is a prediction. A state's shares are as the DFT code divides it among the atoms, and another division would give other shares.", "zero_of_the_shifts": "The blank only adds HfO₂ to HfO₂, which should shift nothing, yet its vacuum step lies 0.26 ± 0.05 V from that of the stack with no layer, for an unknown cause. So the zero of these shifts is unsure by about that much, and those from the blank were mostly more negative than the measured ones.", "threshold_shift_of_all_cells_V": {"mean": -0.466, "standard_error": 0.112, "cells": 119, "mean_from_the_stack_with_no_layer": -0.196}, "r2SCAN": {"vacuum_step_hafnia_less_silica_eV": -0.047, "slab_gap_eV": 4.169, "highest_filled_state_shares": {"O": 0.94, "Si": 0.0, "Hf": 0.01, "C": 0.02, "Lu": 0.03}, "lowest_empty_state_shares": {"O": 0.72, "Si": 0.26, "Hf": 0.01, "C": 0.0, "Lu": 0.01}, "threshold_shift_V": -0.727, "largest_force_left_eV_per_angstrom": 1.32, "dopants": {"C": {"effective_coordination_number": 2.47, "oxygen_bond_angstrom": 1.219, "share_of_its_oxygens_on_Si": 0.07, "share_of_its_oxygens_on_Hf": 0.4}, "Lu": {"effective_coordination_number": 4.33, "oxygen_bond_angstrom": 2.108, "share_of_its_oxygens_on_Si": 0.22, "share_of_its_oxygens_on_Hf": 0.44}}, "Si_O_Si_bridges": 46, "oxygens_on_one_Si": 4, "O_O_bonds": 0}, "structure_from_the_learned_potentials": {"cell_angstrom": [10.5, 10.5, 30.0], "elements": "O O O O O O Si O O O O Si O Si O O O O O O Si Si O O O Si O O Si Si O O Si O O O Si Si O O O Si O Si O Si O O O O O Si Si Si O O Si Si O Si O Si O Si O O O Si O O O Si O O O Hf O O O Hf Hf Hf O O O Hf Hf O O O O O O O O O O O Hf O O Hf O Hf O Hf O O Hf Hf O O Hf O O Hf Hf Hf O O O O O Hf Hf Hf O O O O O O Hf O O O Hf Hf O O Hf Hf O O C O O O O O O C C O O C Lu O O O O Lu O O C C O", "tags": "10001101011011010100010001101011110100110100101110011000110110110010001012112222121121221212222111111221211221212112211222212111121221121112221211111111111111111111111", "positions_angstrom": [[10.291, 4.95, 12.692], [0.661, 9.747, 8.186], [6.392, 0.08, 5.921], [7.056, 6.276, 7.811], [7.542, 8.411, 10.624], [6.604, 4.525, 9.776], [3.548, 4.322, 8.433], [6.352, 2.594, 11.406], [1.014, 5.761, 5.563], [2.27, 8.702, 10.242], [4.673, 4.439, 17.494], [2.032, 4.522, 5.862], [3.623, 7.028, 11.697], [6.391, 9.266, 9.902], [0.21, 8.219, 6.068], [8.366, 2.045, 9.481], [8.786, 9.761, 6.911], [3.62, 5.328, 9.685], [6.623, 9.384, 8.335], [3.448, 2.837, 9.08], [7.683, 5.137, 8.742], [3.673, 8.523, 11.088], [4.848, 4.446, 7.463], [6.923, 8.059, 5.986], [3.56, 4.6, 5.21], [10.232, 6.37, 9.525], [5.024, 4.799, 11.872], [0.083, 6.417, 7.974], [1.669, 9.994, 9.462], [8.781, 2.547, 7.935], [8.787, 7.069, 12.459], [2.424, 4.755, 12.083], [1.272, 1.572, 11.709], [5.317, 4.827, 15.306], [0.452, 0.403, 5.808], [8.757, 10.299, 14.23], [10.4, 6.648, 6.364], [6.131, 1.59, 6.488], [0.795, 5.434, 10.261], [2.304, 9.742, 18.855], [1.228, 3.154, 5.413], [0.892, 4.528, 11.599], [7.602, 1.926, 7.048], [0.953, 1.858, 6.374], [10.101, 7.826, 10.204], [5.069, 4.354, 5.857], [8.764, 5.749, 9.766], [4.956, 8.595, 10.082], [6.48, 0.284, 10.545], [2.431, 1.623, 6.983], [10.278, 2.245, 7.428], [9.435, 0.335, 12.838], [7.479, 1.56, 10.768], [3.51, 1.493, 8.176], [5.62, 2.829, 5.536], [5.017, 1.381, 7.642], [8.837, 5.581, 13.086], [6.447, 4.246, 11.376], [8.871, 6.285, 5.878], [3.656, 5.475, 11.311], [0.973, 0.533, 10.484], [7.275, 6.494, 6.219], [7.646, 4.722, 12.334], [8.976, 8.174, 11.326], [2.263, 4.556, 7.474], [8.531, 4.134, 7.803], [3.942, 9.595, 12.236], [10.399, 9.663, 6.74], [6.222, 5.468, 5.464], [3.064, 0.186, 8.985], [9.564, 9.495, 11.991], [7.186, 9.444, 6.8], [8.077, 8.981, 19.969], [4.028, 10.254, 24.778], [5.717, 9.237, 18.825], [9.217, 7.486, 20.699], [9.265, 2.608, 22.776], [7.525, 7.814, 24.732], [7.531, 10.257, 24.78], [5.776, 3.856, 24.36], [5.844, 2.617, 20.731], [7.527, 1.197, 23.255], [5.791, 1.625, 19.013], [7.667, 1.292, 21.162], [4.026, 2.562, 24.727], [8.903, 5.673, 16.67], [4.031, 6.442, 23.254], [9.278, 0.078, 22.966], [4.528, 0.806, 14.858], [4.025, 5.005, 24.786], [0.675, 6.734, 21.13], [2.271, 2.602, 22.775], [0.531, 5.001, 24.79], [9.273, 7.856, 22.775], [5.78, 0.079, 22.963], [9.177, 2.453, 19.331], [0.568, 1.346, 21.108], [1.237, 8.498, 15.061], [2.066, 8.302, 20.634], [4.085, 6.629, 21.176], [0.155, 9.12, 20.489], [5.78, 9.107, 24.352], [5.774, 2.605, 22.772], [3.972, 5.482, 19.527], [7.526, 5.006, 24.79], [9.37, 0.442, 20.095], [4.187, 3.847, 20.678], [0.521, 2.559, 24.731], [9.275, 3.856, 24.365], [5.704, 7.871, 20.536], [5.779, 5.326, 22.97], [4.0, 1.322, 21.026], [7.528, 6.445, 23.26], [7.4, 6.819, 21.237], [8.424, 0.29, 18.303], [2.282, 9.104, 24.353], [0.532, 6.439, 23.258], [7.5, 9.103, 17.942], [2.353, 4.169, 19.05], [2.287, 7.851, 22.768], [7.52, 2.563, 24.733], [4.035, 7.812, 24.726], [9.279, 5.329, 22.978], [0.823, 5.448, 19.306], [4.028, 1.193, 23.253], [2.208, 2.736, 20.611], [0.637, 4.004, 20.85], [0.195, 3.559, 15.4], [8.278, 7.379, 17.475], [0.536, 7.81, 24.724], [2.4, 1.417, 18.91], [2.279, 5.324, 22.968], [9.279, 9.108, 24.358], [3.988, 9.144, 20.634], [7.134, 4.045, 20.631], [0.529, 10.251, 24.783], [9.063, 3.684, 20.804], [4.326, 0.192, 19.197], [0.2, 5.565, 17.452], [2.276, 0.076, 22.964], [0.527, 1.191, 23.257], [2.277, 3.855, 24.36], [3.285, 7.863, 15.948], [5.78, 7.854, 22.768], [1.633, 0.355, 18.731], [0.362, 1.054, 12.986], [5.537, 6.574, 19.08], [0.656, 2.987, 11.208], [2.783, 1.746, 12.159], [2.448, 3.021, 15.333], [7.526, 9.888, 15.984], [1.321, 3.291, 15.373], [8.27, 0.244, 15.386], [4.268, 0.407, 17.038], [7.838, 4.214, 17.237], [2.264, 8.188, 15.504], [7.577, 2.207, 17.648], [9.317, 5.579, 19.856], [8.698, 5.665, 14.668], [8.544, 1.385, 15.778], [0.436, 0.423, 18.478], [4.495, 0.943, 12.787], [8.43, 1.314, 12.041], [2.364, 6.845, 19.226], [4.882, 1.033, 16.092], [5.014, 4.628, 16.392], [5.826, 1.85, 16.311]]}, "structure_after_r2SCAN": {"cell_angstrom": [10.5, 10.5, 30.0], "elements": "O O O O O O Si O O O O Si O Si O O O O O O Si Si O O O Si O O Si Si O O Si O O O Si Si O O O Si O Si O Si O O O O O Si Si Si O O Si Si O Si O Si O Si O O O Si O O O Si O O O Hf O O O Hf Hf Hf O O O Hf Hf O O O O O O O O O O O Hf O O Hf O Hf O Hf O O Hf Hf O O Hf O O Hf Hf Hf O O O O O Hf Hf Hf O O O O O O Hf O O O Hf Hf O O Hf Hf O O C O O O O O O C C O O C Lu O O O O Lu O O C C O", "tags": "10001101011011010100010001101011110100110100101110011000110110110010001012112222121121221212222111111221211221212112211222212111121221121112221211111111111111111111111", "positions_angstrom": [[10.278, 4.968, 12.76], [0.661, 9.747, 8.186], [6.392, 0.08, 5.921], [7.056, 6.276, 7.811], [7.603, 8.629, 10.688], [6.619, 4.52, 9.787], [3.548, 4.322, 8.433], [6.434, 2.615, 11.436], [1.014, 5.761, 5.563], [2.268, 8.667, 10.175], [4.466, 4.921, 16.681], [2.032, 4.522, 5.862], [3.602, 7.016, 11.685], [6.38, 9.302, 9.905], [0.21, 8.219, 6.068], [8.369, 2.03, 9.465], [8.786, 9.761, 6.911], [3.601, 5.335, 9.676], [6.623, 9.384, 8.335], [3.448, 2.837, 9.08], [7.683, 5.137, 8.742], [3.663, 8.5, 11.048], [4.848, 4.446, 7.463], [6.923, 8.059, 5.986], [3.56, 4.6, 5.21], [10.222, 6.38, 9.518], [5.022, 4.783, 11.832], [0.083, 6.417, 7.974], [1.667, 9.99, 9.45], [8.781, 2.547, 7.935], [8.814, 7.086, 12.365], [2.414, 4.74, 12.086], [1.29, 1.638, 11.608], [5.495, 5.233, 14.624], [0.452, 0.403, 5.808], [8.928, 10.193, 14.135], [10.4, 6.648, 6.364], [6.131, 1.59, 6.488], [0.779, 5.501, 10.321], [2.387, 9.946, 18.159], [1.228, 3.154, 5.413], [0.863, 4.561, 11.638], [7.602, 1.926, 7.048], [0.953, 1.858, 6.374], [10.066, 7.872, 10.084], [5.069, 4.354, 5.857], [8.76, 5.753, 9.76], [4.996, 8.534, 10.087], [6.35, 0.363, 10.491], [2.431, 1.623, 6.983], [10.278, 2.245, 7.428], [9.581, 0.284, 12.755], [7.487, 1.546, 10.744], [3.51, 1.493, 8.176], [5.62, 2.829, 5.536], [5.017, 1.381, 7.642], [8.834, 5.66, 13.128], [6.478, 4.273, 11.401], [8.871, 6.285, 5.878], [3.641, 5.46, 11.309], [0.951, 0.57, 10.414], [7.275, 6.494, 6.219], [7.646, 4.773, 12.377], [9.049, 8.228, 11.296], [2.263, 4.556, 7.474], [8.531, 4.134, 7.803], [3.88, 9.62, 12.138], [10.399, 9.663, 6.74], [6.222, 5.468, 5.464], [3.064, 0.186, 8.985], [9.849, 9.429, 11.979], [7.186, 9.444, 6.8], [8.211, 9.548, 19.545], [4.065, 10.528, 24.094], [5.817, 9.517, 18.394], [9.239, 7.786, 19.838], [9.301, 2.881, 22.092], [7.561, 8.088, 24.048], [7.567, 10.53, 24.097], [5.812, 4.129, 23.676], [5.916, 2.962, 20.081], [7.564, 1.47, 22.572], [5.883, 1.841, 18.431], [7.776, 1.734, 20.487], [4.062, 2.835, 24.044], [8.817, 5.915, 16.728], [4.067, 6.715, 22.571], [9.314, 0.351, 22.283], [4.61, 1.035, 14.39], [4.061, 5.278, 24.102], [0.641, 6.959, 20.418], [2.307, 2.875, 22.091], [0.567, 5.275, 24.106], [9.309, 8.129, 22.091], [5.816, 0.352, 22.279], [9.238, 2.726, 18.612], [0.619, 1.608, 20.429], [1.988, 9.113, 15.047], [2.094, 8.501, 19.945], [4.06, 6.869, 20.48], [0.266, 9.362, 19.788], [5.816, 9.38, 23.669], [5.81, 2.878, 22.088], [3.999, 5.729, 18.793], [7.562, 5.28, 24.106], [9.478, 0.742, 19.418], [4.254, 4.141, 19.979], [0.557, 2.833, 24.047], [9.311, 4.13, 23.681], [5.669, 8.082, 19.929], [5.816, 5.599, 22.287], [4.049, 1.624, 20.386], [7.564, 6.718, 22.576], [7.457, 7.17, 20.5], [8.521, 0.592, 17.582], [2.318, 9.377, 23.669], [0.568, 6.712, 22.574], [7.59, 9.428, 17.56], [2.396, 4.351, 18.398], [2.323, 8.124, 22.084], [7.556, 2.836, 24.049], [4.071, 8.086, 24.042], [9.315, 5.602, 22.294], [0.871, 5.611, 18.678], [4.064, 1.466, 22.569], [2.256, 2.98, 19.948], [0.666, 4.231, 20.218], [-0.088, 2.833, 15.624], [8.699, 7.78, 17.651], [0.572, 8.083, 24.041], [2.46, 1.616, 18.294], [2.315, 5.597, 22.284], [9.315, 9.381, 23.674], [3.968, 9.403, 20.037], [7.187, 4.401, 20.075], [0.565, 10.524, 24.1], [9.072, 3.861, 20.154], [4.37, 0.448, 18.656], [0.195, 5.529, 16.839], [2.312, 0.349, 22.28], [0.563, 1.465, 22.574], [2.313, 4.128, 23.677], [3.948, 8.062, 15.665], [5.816, 8.127, 22.084], [1.714, 0.552, 18.057], [0.442, 1.11, 12.921], [5.564, 6.838, 18.394], [0.591, 3.041, 11.172], [2.83, 1.846, 11.894], [2.237, 3.033, 15.401], [7.27, 9.994, 15.561], [1.074, 2.942, 15.516], [8.049, 0.294, 14.931], [4.35, 0.582, 16.525], [7.574, 4.492, 16.951], [2.969, 8.598, 15.364], [7.485, 2.456, 17.012], [9.32, 5.722, 19.059], [8.652, 5.902, 14.689], [8.051, 1.525, 15.027], [0.517, 0.628, 17.791], [4.575, 1.01, 12.377], [8.465, 1.128, 11.936], [2.376, 7.041, 18.513], [4.854, 1.335, 15.61], [5.014, 5.067, 15.656], [5.576, 2.336, 15.85]]}, "run_times": ["melt and quench of 2 cells with the learned potential PET-MAD, 64 runs (167 atoms): 2,391 to 5,762 s each on 4 vCPUs (AMD EPYC, Intel Xeon).", "r²SCAN relaxation, 122 runs (167 atoms): 195 to 1,183 s each on 16 vCPUs (AMD EPYC, Intel Xeon).", "HSE06 single point, 4 runs (167 atoms): 502 to 599 s each on 16 vCPUs (AMD EPYC).", "r²SCAN relaxation (167 atoms): 534 s on 16 vCPUs (AMD EPYC)."]}